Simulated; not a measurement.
{"material": "amorphous Si₉₂Na₈ oxide", "family": "silicate glasses and oxynitrides", "design": {"base": "Si", "second": "Na", "second_percent": 8, "third": null, "third_percent": 0, "fourth": null, "fourth_percent": 0, "nitrogen": 0}, "nominal_atomic_percent": {"Na": 2.78, "O": 65.28, "Si": 31.94}, "method": "One cell of this glass, which learned potentials quenched from the melt and DFT then relaxed. One cell's values scatter about the glass's. Springs kept the hot anions from pairing. So fast a quench leaves more disorder than a real glass has, and the composition may really crystallise or unmix. VASP then calculated the cells in r²SCAN+rVV10 at one k-point, without spin. A cell counts as relaxed if no force is over 0.15 eV/Å. A learned potential proposes how the ions follow a strain or a field, and directions in which it slides are pinned. That can leave one cell's modulus a fifth too high. The moduli are Voigt's averages, an upper bound. Neighbours are counted within 1.32 times the cation's usual distance to its three nearest anions, and their means are over the cations. The mean bond length averages each kind of bond's median. The formation energy is from the elements' crystals and molecules, whose runs had their own cutoff and k-meshes, with no correction. The electrons' responses are plain r²SCAN's. The spectrum is of independent electrons on a finer mesh, with the empty bands raised by HSE06's shift. Tauc's line is fitted where α is 30,000 to 200,000 per cm, and no gap is given where it ends well below the cells' lowest transitions. The index is at 633 nm, from ε∞ in a finite field, with that spectrum's dispersion.", "check_against_measurements": {"summary": "Against measurements on dense films and bulk glasses of oxides and oxynitrides, this method's mean error, and its root-mean-square error in a change, were: density 1% low and 5% (45 cases); Young's modulus 18% low and 21% (29 cases); index 1% high and 3% (34 cases); dielectric constant κ 3% low and 37% (76 cases); Tauc gap 13% low and 23% (31 cases, and 1 with no value). Over amorphous materials of all sorts, they were 1% high and 2% for 50 bond lengths, and 1% high and 13% for 53 coordination numbers. No formation energy or thermal conductivity was compared.", "properties": {"density": {"bar": "met", "least_change_taken_as_resolved": "12%"}, "Young's modulus": {"bar": "missed, with an error in a change of 21% (23% among films), against a bar of 11% and 64% for predicting no change", "least_change_taken_as_resolved": "26%"}, "refractive index": {"bar": "missed, with an error in a change of 4.1% among films, against a bar of 3.5% and 19% for predicting no change", "least_change_taken_as_resolved": "7%"}, "dielectric constant κ": {"bar": "missed, with an error in a change of 37% (45% among films), against a bar of 15% and 90% for predicting no change", "least_change_taken_as_resolved": "57%"}, "Tauc gap": {"bar": "missed, with an error in a change of 23%, against a bar of 9% and 39% for predicting no change", "least_change_taken_as_resolved": "26%"}, "mean bond length": {"bar": "missed, with an error in a change of 2.7% among films, against a bar of 2% and 22% for predicting no change", "least_change_taken_as_resolved": "4%"}, "mean coordination number": {"bar": "missed, with an error in a change of 13% (15% among films), against a bar of 10% and 69% for predicting no change", "least_change_taken_as_resolved": "17%"}}}, "atoms_in_the_cell": {"Na": 4, "O": 66, "Si": 32}, "density_g_per_cm3": 2.132, "youngs_modulus_gpa": 57.52, "mean_coordination": 4.028, "mean_bond_length_angstrom": 1.706, "formation_energy_ev_per_atom": -2.92, "static_dielectric_constant": 4.1, "refractive_index": 1.444, "tauc_gap_ev": 7.177, "bulk_modulus_gpa": 37.156, "shear_modulus_gpa": 23.157, "electronic_dielectric_constant": 2.063, "hse06_gap_between_levels_at_gamma_ev": 5.193, "failures": [], "structure_from_the_learned_potential": {"cubic_cell_side_angstrom": 11.682, "positions_angstrom": {"Na": [[2.746, 7.941, 0.58], [4.849, 5.605, 5.775], [4.438, 9.636, 2.398], [1.995, 11.294, 2.08]], "O": [[5.786, 10.399, 7.073], [5.789, 0.331, 10.598], [9.691, 9.842, 5.306], [9.477, 4.492, 6.578], [3.383, 4.306, 10.554], [6.112, 4.966, 9.896], [2.112, 3.315, 8.46], [11.294, 5.245, 11.285], [0.83, 1.124, 8.071], [5.173, 4.842, 0.859], [1.329, 6.949, 4.004], [6.784, 4.438, 7.386], [9.578, 8.462, 8.633], [4.203, 0.408, 8.374], [8.574, 3.286, 8.761], [11.452, 9.934, 1.47], [10.358, 3.059, 0.602], [7.107, 8.157, 7.852], [9.062, 7.448, 6.249], [0.476, 7.565, 0.462], [5.58, 2.534, 8.908], [0.487, 8.007, 8.815], [10.438, 0.534, 1.082], [0.494, 9.332, 4.691], [5.648, 1.79, 1.131], [4.781, 7.85, 1.003], [7.327, 3.706, 0.132], [7.147, 8.942, 5.354], [9.934, 1.057, 8.19], [7.015, 6.466, 0.168], [2.137, 9.023, 2.455], [10.933, 11.428, 3.575], [3.234, 9.979, 7.143], [3.07, 8.682, 4.818], [6.258, 6.343, 2.696], [2.018, 5.537, 0.676], [6.643, 3.655, 2.675], [9.079, 1.46, 10.665], [1.201, 3.187, 11.478], [7.142, 8.602, 1.738], [1.988, 0.122, 4.233], [8.967, 10.306, 2.256], [3.55, 2.273, 3.928], [0.037, 5.95, 7.22], [11.259, 5.095, 4.787], [3.088, 3.309, 1.552], [3.829, 1.627, 10.81], [9.666, 8.052, 1.085], [10.939, 3.055, 9.715], [8.238, 1.774, 1.558], [11.302, 10.475, 8.477], [4.332, 4.712, 3.445], [4.872, 7.984, 6.511], [1.779, 4.328, 3.655], [2.018, 5.889, 8.988], [8.919, 8.001, 3.616], [4.278, 4.721, 8.091], [2.292, 7.454, 6.981], [11.592, 5.611, 2.243], [4.026, 11.361, 1.086], [8.591, 6.017, 8.445], [4.214, 0.379, 5.718], [11.324, 11.591, 6.133], [2.333, 2.105, 6.132], [10.859, 9.296, 10.711], [0.117, 3.351, 6.756]], "Si": [[11.245, 0.201, 7.707], [6.93, 2.699, 1.378], [8.596, 7.507, 7.814], [10.414, 11.007, 2.126], [1.353, 2.46, 7.325], [1.174, 6.826, 7.97], [6.235, 8.899, 6.702], [9.619, 2.177, 9.314], [11.133, 10.544, 4.923], [6.422, 5.012, 11.469], [8.394, 4.55, 7.773], [10.98, 9.056, 9.133], [2.932, 1.122, 4.95], [11.023, 8.713, 0.507], [6.203, 7.341, 1.333], [1.716, 8.559, 3.884], [4.859, 1.232, 9.59], [11.077, 4.727, 6.339], [8.662, 8.713, 2.18], [5.607, 4.893, 2.453], [4.775, 0.736, 0.23], [4.348, 11.185, 7.056], [0.674, 5.524, 3.682], [11.366, 3.624, 11.165], [2.926, 4.557, 9.026], [9.483, 1.706, 0.544], [3.316, 8.555, 6.387], [5.714, 4.1, 8.6], [8.728, 8.572, 5.112], [0.454, 5.982, 0.774], [3.136, 3.601, 3.155], [2.521, 4.029, 0.225]]}}, "structure_relaxed_by_dft": {"cubic_cell_side_angstrom": 11.682, "positions_angstrom": {"Na": [[2.74, 7.99, 0.553], [4.897, 5.633, 5.789], [4.433, 9.621, 2.391], [2.01, 11.286, 2.085]], "O": [[5.775, 10.4, 7.085], [5.779, 0.347, 10.577], [9.707, 9.826, 5.318], [9.479, 4.495, 6.593], [3.404, 4.305, 10.545], [6.111, 4.98, 9.889], [2.136, 3.313, 8.448], [11.301, 5.254, 11.271], [0.835, 1.126, 8.082], [5.172, 4.838, 0.854], [1.315, 6.954, 3.993], [6.782, 4.455, 7.384], [9.578, 8.469, 8.638], [4.181, 0.416, 8.367], [8.552, 3.283, 8.769], [11.449, 9.923, 1.492], [10.377, 3.055, 0.597], [7.104, 8.154, 7.865], [9.053, 7.43, 6.262], [0.486, 7.567, 0.476], [5.55, 2.553, 8.895], [0.488, 8.017, 8.811], [10.44, 0.526, 1.085], [0.502, 9.33, 4.69], [5.645, 1.786, 1.122], [4.773, 7.849, 1.0], [7.323, 3.7, 0.115], [7.156, 8.949, 5.371], [9.936, 1.068, 8.18], [7.017, 6.466, 0.177], [2.145, 9.028, 2.447], [10.925, 11.433, 3.586], [3.225, 9.969, 7.143], [3.074, 8.666, 4.815], [6.247, 6.343, 2.699], [2.031, 5.54, 0.666], [6.645, 3.653, 2.659], [9.087, 1.459, 10.665], [1.211, 3.198, 11.455], [7.14, 8.598, 1.749], [1.969, 0.105, 4.238], [8.97, 10.295, 2.265], [3.529, 2.259, 3.919], [0.036, 5.953, 7.218], [11.261, 5.093, 4.787], [3.088, 3.309, 1.547], [3.813, 1.631, 10.809], [9.669, 8.041, 1.099], [10.931, 3.07, 9.701], [8.244, 1.776, 1.551], [11.298, 10.486, 8.497], [4.336, 4.696, 3.446], [4.876, 7.982, 6.508], [1.783, 4.334, 3.654], [2.004, 5.887, 9.0], [8.916, 7.989, 3.629], [4.275, 4.752, 8.08], [2.296, 7.438, 6.98], [11.596, 5.596, 2.231], [4.027, 11.341, 1.061], [8.595, 6.014, 8.471], [4.199, 0.368, 5.712], [11.331, 11.584, 6.143], [2.328, 2.096, 6.129], [10.866, 9.29, 10.725], [0.123, 3.353, 6.758]], "Si": [[11.246, 0.204, 7.715], [6.931, 2.693, 1.364], [8.596, 7.503, 7.832], [10.415, 11.005, 2.136], [1.354, 2.459, 7.328], [1.169, 6.826, 7.975], [6.237, 8.901, 6.715], [9.612, 2.181, 9.309], [11.142, 10.544, 4.93], [6.424, 5.016, 11.461], [8.393, 4.553, 7.783], [10.979, 9.061, 9.142], [2.918, 1.112, 4.947], [11.024, 8.706, 0.52], [6.198, 7.343, 1.336], [1.72, 8.558, 3.876], [4.838, 1.247, 9.577], [11.075, 4.728, 6.34], [8.66, 8.702, 2.192], [5.605, 4.888, 2.45], [4.773, 0.734, 0.217], [4.335, 11.181, 7.057], [0.668, 5.522, 3.676], [11.371, 3.631, 11.15], [2.929, 4.566, 9.022], [9.495, 1.704, 0.543], [3.315, 8.542, 6.386], [5.705, 4.121, 8.591], [8.734, 8.562, 5.128], [0.465, 5.981, 0.767], [3.132, 3.596, 3.153], [2.536, 4.031, 0.213]]}}, "run_times": ["melt and quench on the learned potential PET-MAD-S 1.6 (with VASP's single points, to correct its pressure), 5 runs (99 to 102 atoms): 5,640 to 6,461 s each on 4 vCPUs (AMD EPYC, Intel Xeon).", "r²SCAN+rVV10 relaxation in VASP, 6 runs (99 to 102 atoms): 532 to 1,196 s each on 16 vCPUs (AMD EPYC, Intel Xeon).", "r²SCAN response to a field in VASP, 4 runs (99 to 102 atoms): 819 to 2,212 s each on 16 vCPUs (AMD EPYC, Intel Xeon).", "r²SCAN response to a field in VASP (again, by damped steps, as the Born charges had missed their sum rule), 2 runs (99 atoms): 817 to 1,059 s each on 16 vCPUs (Intel Xeon).", "r²SCAN+rVV10 force constants in VASP, 4 runs (99 to 102 atoms): 806 to 1,652 s each on 16 vCPUs (AMD EPYC).", "r²SCAN+rVV10 elastic constants in VASP, 6 runs (99 to 102 atoms): 1,448 to 2,539 s each on 16 vCPUs (AMD EPYC, Intel Xeon).", "HSE06 levels in VASP, 4 runs (99 to 102 atoms): 99 to 182 s each on 16 vCPUs (AMD EPYC, Intel Xeon).", "r²SCAN optical spectrum in VASP, 4 runs (99 to 102 atoms): 503 to 611 s each on 16 vCPUs (AMD EPYC).", "melt and quench on the learned potential PET-MAD-S 1.6 (102 atoms): 3,331 s on 4 vCPUs (Intel Xeon)."]}